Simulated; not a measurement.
{"formula": "Ru2MoGe", "space_group": "P4/mmm", "property": "orbital make-up of the electronic states", "method": {"name": "r²SCAN, with Löwdin's projections of the states", "program": "our DFT code", "known_error": "In our tests on 61 crystals, our DFT code and VASP agreed within 0.05 eV on a centre and 1 point on a share nine times in ten, but another choice of orbitals often changes a share by 10 to 60% of itself, and typically moves a centre by 0.1 eV, or by 0.3 for an early metal's d and 0.7 for a metal's p."}, "notes": ["Our DFT code projects the states on free atoms' orbitals, made orthogonal by Löwdin's method, and our own script averages over energy, so counts and shares are approximate.", "A shell's centre is the mean energy of the middle 80% of its filled states, over all its element's atoms, and its marks are the means around their 10% and 90% points. Its count includes its share of the bonds, so a formally empty shell has one too.", "Energies are from the Fermi level, and states are counted down to −12 eV, or −17 for Mo 4d, Ge 4s and Ge 4p. A shell may have gaps between its marks, so its centre is a mean and needn't be a level. Weight in a distant band can pull a mark far out, and the centre too.", "Densities of states are of both spins, and are converged to about 5%, except beside narrow peaks and in dips. Those at the Fermi level are averaged over about 0.1 eV, so beside a steep edge they take in its tail.", "The rest of the states lies in shells that aren't named, such as most elements' outer s, or in no orbital, as between the atoms. Most metals' empty p shells aren't projected on, so their neighbours' counts and shares take in part of that weight."], "structure": {"cell": {"a": 2.908, "c": 6.626}, "sites": [["Ru", "2g", 0, 0, 0.2732], ["Mo", "1c", 0.5, 0.5, 0], ["Ge", "1d", 0.5, 0.5, 0.5]], "relaxed_in": "r²SCAN", "starting_structure": "a calculated one from the Alexandria database"}, "values": {"filled_shells": {"Ru 4d": {"electrons_per_atom": 7.4, "centre_eV": -2.88, "lower_mark_eV": -5.5, "upper_mark_eV": -0.9}, "Mo 4d": {"electrons_per_atom": 5.0, "centre_eV": -2.67, "lower_mark_eV": -4.9, "upper_mark_eV": -0.5}, "Ge 4s": {"electrons_per_atom": 1.2, "centre_eV": -10.23, "lower_mark_eV": -12.3, "upper_mark_eV": -4.6}, "Ge 4p": {"electrons_per_atom": 2.6, "centre_eV": -4.98, "lower_mark_eV": -8.5, "upper_mark_eV": -1.7}}, "states_at_the_fermi_level_per_eV_per_atom": 0.62, "mean_states_per_eV_per_atom_in_ranges_from_the_fermi_level": {"−1.5 to 0 eV": 0.83, "−0.3 to 0 eV": 0.71, "0 to 0.3 eV": 0.57, "0 to 1.5 eV": 0.68}, "shares_at_the_fermi_level_percent": {"Ru 4d": 48, "Mo 4d": 39, "Ge 4p": 4, "Ge 4s": 3, "the rest": 6}, "states_at_the_fermi_level_per_eV_per_atom_of_its_element": {"Ru 4d": 0.59, "Mo 4d": 0.96, "Ge 4s": 0.074, "Ge 4p": 0.11}}, "ground_state": {"method": "r²SCAN", "program": "our DFT code", "energy_above_hull_meV_per_atom": 69, "magnetic_order": "none"}, "notes_on_the_results": {"notes": ["Within 1.5 eV of the Fermi level the density of states, per eV and atom and averaged over about 0.1 eV, is highest (1.29) at +1.30 eV. Within 1.5 eV of the Fermi level it is lowest (0.39) at +0.65 eV."]}, "run_times": {"this_property": ["Our DFT code, r²SCAN single point with density of states (4 atoms, 864 k-points, 5,290-point k-mesh for the density of states): 15 s on 4 vCPUs (AMD EPYC)."]}}